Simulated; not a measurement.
{"formula": "LuAl3(BO3)4", "space_group": "R32", "property": "relaxed structure and formation energy", "method": {"name": "r²SCAN", "program": "dft", "known_error": "On oxides and halides in our tests, it missed measured formation enthalpies by 0.07 eV per atom and volumes by 1% on average. Its competing phases and elements may have used any of our builds. Put on one zero, their energies agreed within 0.13 meV per atom in nine of ten, but about one magnetic run in fifty ended in another state."}, "notes": ["A learned potential took the relaxation's first steps, and DFT finished it. No distortion of lower symmetry was looked for, except any that an order of spins or orbitals brings, so the crystal may be unstable against one.", "The hull is built from a list of measured and predicted phases of these elements, in the same method. Most of those were relaxed by a learned potential and then loosely by DFT, which in a few left the potential's cell as it was.", "A label such as B1 counts that element's sites, in the structure's order.", "Our list of phases has no other structure of this formula, so none was compared.", "The gap in r²SCAN is typically 20 to 30% too narrow, by our tests."], "values": {"formation_energy_eV_per_atom": -3.067, "energy_above_hull_meV_per_atom": 0, "cohesive_energy_eV_per_atom": 6.77, "band_gap_eV": 6.44, "gap_is_direct": false, "least_direct_gap_eV": 6.52, "density_g_per_cm3": 4.58, "volume_Å3_per_atom": 8.9, "magnetic_order": "none", "dimensions_of_bonding": 3, "is_polar": false, "nearest_neighbours_Å": {"B–O": 1.37, "Al–O": 1.87, "Lu–O": 2.29}, "neighbours": {"Lu": "6 O at 2.29 Å [distorted LuO₆ trigonal prism; 6 more O at 3.05 Å]", "Al": "6 O (2 at 1.87, 2 at 1.91 and 2 at 1.92 Å) [AlO₆ octahedron, angles 78 to 99°]", "B1 and B2": "3 O at 1.37 to 1.38 Å", "O1 and O2": "1 B at 1.37 to 1.38 Å and 2 Al at 1.91 to 1.92 Å", "O3": "1 B at 1.37 Å, 1 Al at 1.87 Å (B–O–Al 133°) and 1 Lu at 2.29 Å"}, "shortest_distances_of_other_pairs_Å": {"Al–Al": 2.99, "Lu–Al": 3.63}, "lowest_mixture_of_other_formulas": [{"formula": "Al8O5(BO4)(BO3)3", "space_group": "C2/m", "share_of_atoms": 0.562, "formation_energy_eV_per_atom": -3.087}, {"formula": "LuB3O6", "space_group": "Pnma", "share_of_atoms": 0.312, "formation_energy_eV_per_atom": -2.964, "structure_is_from": "the Materials Project"}, {"formula": "Lu3B5O12", "space_group": "Pmna", "share_of_atoms": 0.125, "formation_energy_eV_per_atom": -3.149, "structure_is_from": "the Materials Project"}], "energy_above_that_mixture_meV_per_atom": -11}, "structure": {"cell": {"a": 9.263, "c": 7.187}, "sites": [["Lu", "3a", 0, 0, 0], ["Al", "9d", 0.4445, 0, 0], ["B", "3b", 0, 0, 0.5], ["B", "9e", 0.556, 0, 0.5], ["O", "9e", 0.1488, 0, 0.5], ["O", "9e", 0.4079, 0, 0.5], ["O", "18f", 0.0326, 0.8173, 0.186]], "relaxed_in": "r²SCAN", "before_relaxation": {"source": "a guess, made by putting other elements into another crystal's structure, and relaxing or resizing it with learned potentials", "space_group": "R32", "cell": {"a": 9.244, "c": 7.219}, "sites": [["Lu", "3a", 0, 0, 0], ["Al", "9d", 0.4444, 0, 0], ["B", "3b", 0, 0, 0.5], ["B", "9e", 0.5556, 0, 0.5], ["O", "9e", 0.149, 0, 0.5], ["O", "9e", 0.4074, 0, 0.5], ["O", "18f", 0.0324, 0.8176, 0.1854]]}}, "notes_on_the_results": {"notes": ["Through its 6 O, Lu shares corners with 6 Al and 6 B. Through its 6 O, Al shares edges with 2 Al, and corners with 2 Lu and 6 B. Through its 3 O, B1 shares corners with 6 Al. Through its 3 O, B2 shares corners with 2 Lu and 4 Al.", "The formation energy is relative to hcp Lu (ferromagnetic in r²SCAN, unlike the real metal; the moments lower that metal by about 25 meV per Lu atom), fcc Al, α-rhombohedral B and O₂ molecules.", "The relaxed crystal is itself among the listed phases, one built by analogy with a form of YAl₃B₄O₁₂.", "No moments survive from a start with parallel spins.", "The band gap is indirect, from the zone-boundary point k = (0.5, 0.5, 0) to a point near k = (0, 0.03, 0.58). The least direct gap lies at a point near k = (0.19, 0.05, 0.57). Here k is in the reciprocal axes of the conventional cell."]}, "run_times": {"relaxation_and_ground_state": ["The learned potential PET-MAD, first guess at the structure, which DFT may not use (20 atoms): 14 s on 4 vCPUs (AMD EPYC).", "r²SCAN single point, 2 runs (20 atoms): 17 s (4×4×4 k-mesh, spin-polarised) and 27 s (208 k-points) on 4 vCPUs (Intel Xeon).", "r²SCAN relaxation (20 atoms, 4×4×4 k-mesh, 6 steps): 24 s on 4 vCPUs (Intel Xeon).", "r²SCAN single point with band energies (20 atoms, 4×4×4 k-mesh, bands at 63 k-points): 14 s on 16 vCPUs (Intel Xeon).", "r²SCAN single point with band energies, 2 runs (20 atoms, 4×4×4 k-mesh): 18 s (bands at 30 k-points) and 19 s (bands at 31 k-points) on 4 vCPUs (Intel Xeon).", "Together these used 12 vCPU-minutes."]}}